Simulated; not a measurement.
{"formula": "YNi2B2C", "space_group": "I4/mmm", "property": "the bulk modulus, at the volume where the RPA's energy is least", "method": {"name": "the RPA on the bulk modulus, starting from the crystal as relaxed in r²SCAN", "program": "VASP 6.6.1; our DFT code", "by_quantity": ["bulk modulus: RPA"], "in_general": "Exact exchange plus correlation in the random-phase approximation (RPA), on r²SCAN's orbitals, at five volumes, without vibrations. The ground state's own method gives the curve's shape. Against measurements listed by Goldzak et al. (2022) and Levämäki et al. (2014), it missed on average by 2% for seven simple insulators, 4% for ten nonmagnetic transition metals and 7% for five soft metals. r²SCAN missed by 3, 8 and 6%. VASP gives the exchange and correlation energies, or our DFT code for a soft metal, and in a check the other repeats them. Our own scripts choose the cells, combine and extrapolate the runs, and fit the curve.", "caveats": ["The error is judged from the energies' scatter and their changes with the settings, and from the error of the volume, on which a modulus depends steeply. It leaves out the RPA's own error."]}, "notes": ["VASP calculated the energy by the RPA, with exact exchange, on r²SCAN's orbitals, at 8.79, 9.72, 10.74, 11.87 and 13.12 Å³ per atom. The cell's shape changes as it does under a slight pressure in r²SCAN. At each volume, r²SCAN relaxed the atoms.", "The error is judged from the energies' scatter and their changes with the settings, and from the error of the volume, on which a modulus depends steeply. It leaves out the RPA's own error. The calculations went as far as 125 k-points."], "values": {"bulk_modulus_by_the_RPA_in_GPa": 183}, "structure": {"cell": {"a": 3.519, "c": 10.404}, "sites": [["Y", "2a", 0, 0, 0], ["Ni", "4d", 0, 0.5, 0.25], ["B", "4e", 0, 0, 0.3565], ["C", "2b", 0, 0, 0.5]], "relaxed_in": "r²SCAN", "starting_structure": "a calculated one from the Materials Project"}, "notes_on_the_results": {"notes": ["Bulk modulus by the RPA: 183 ± 15 GPa, at zero pressure and without vibrations. That is at 10.85 Å³ per atom, where its energy is least.", "From the same cells r²SCAN gives 194 GPa, at its own 10.74 Å³ per atom, and 185 at the RPA's volume. The two methods' own moduli differ by no more than the error, so this doesn't settle which is the larger.", "At those volumes the RPA's energy lies 320, 80, 0, 43 and 188 meV per atom above the lowest of them, and r²SCAN's figures are 301, 70, 0, 60 and 222.", "r²SCAN's curve is scaled and tilted to fit the RPA's energies, which scatter about it by 1.2 meV per atom. The symmetry is kept, so nothing here tests whether the crystal is stable."], "on_the_method": {"uncertainty_of_the_calculation": {"bulk modulus": "15 GPa"}}}, "run_times": {"this_calculation": ["Our DFT code, r²SCAN relaxation in a fixed cell, 7 runs (6 atoms, 1,600 k-points): from 7 s (3 steps) to 19 s (4 steps) on 16 vCPUs, summing to 88 s."]}}